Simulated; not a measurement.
{"formula": "YAsP4", "space_group": "P2_1/m", "property": "surface energy and band edges", "of": {"face": "(0 1 0)", "terminations": ["P, with P at 0.60 Å and P at 1.09 Å beneath it as cut", "YAs, with P at 1.54 Å beneath it as cut"]}, "method": {"name": "r²SCAN on a slab, with HSE06 for the band edges that are marked so", "program": "dft", "known_error": "In our tests on ten faces, ionisation energies were on average 0.4 eV off in HSE06 and 0.8 in r²SCAN, and up to 1.1 and 1.7 too low (MgO), and seven faces' affinities 0.3 and 0.4 eV off on average, and up to 0.9 and 1.2; the surface energy is untested."}, "notes": ["The band edges are the crystal's own, and leave out the face's states in the gap, which either side may hold.", "The cut breaks 11.3 Y–P (2.95 to 3.02 Å) and 3.8 As–P (2.32 Å) bonds per nm², for the two new faces together.", "The slab's two sides differ, so its energy and stress are their means, and any pair of numbers is in the order of the terminations.", "The slab is bare and stoichiometric. A learned potential (PET-OMat) chose its cut and starting positions, from which r²SCAN relaxed it, with its middle held. A reconstruction may have been missed."], "caution": "Some of these results are doubtful; see the notes after them.", "values": {"mean_surface_energy_J_per_m2": 0.91, "ionisation_energy_eV": [5.69, 4.64], "electron_affinity_eV": [5.25, 4.2], "ionisation_energy_hse06_eV": [5.9, 4.9], "electron_affinity_hse06_eV": [5.12, 4.11], "filled_surface_states_above_valence_top_eV": 0.33, "mean_tensile_surface_stress_averaged_over_directions_N_per_m": 1.0, "outer_atoms_move_out_from_slab_middle_A": [{"P": 0.24}, {"Y": -0.49, "As": 0.19}]}, "structure": {"cell": {"a": 5.004, "b": 9.553, "c": 5.418, "beta": 101.84}, "sites": [["Y", "2e", 0.014, 0.25, 0.1562], ["As", "2e", 0.7368, 0.25, 0.6109], ["P", "4f", 0.2887, 0.0255, 0.9042], ["P", "4f", 0.3827, 0.0886, 0.5481]], "relaxed_in": "r²SCAN", "starting_structure": "a calculated one, made by putting other elements into a structure from the Materials Project or the Crystallography Open Database and relaxing it with the learned potential PET-OMat", "slab": {"atoms": 36, "thickness_A": 28.7, "surface_cell": {"a": 5.0, "b": 5.42, "gamma": 101.8}}}, "ground_state": {"method": "r²SCAN", "program": "dft", "energy_above_hull_meV_per_atom": 15, "magnetic_order": "none"}, "notes_on_the_results": {"notes": ["Relaxing moves P atoms by up to 1.1 Å, so the values are of a face that has rearranged, and may no longer end as it was cut.", "Another cut of this face gives 0.92 J/m².", "The remaining notes are on the crystal's structure and ground state.", "In r²SCAN, a gap as narrow as this crystal's is often half the real one, or less."]}, "run_times": {"this_property": ["The learned potential PET-OMat, first guess at the structure, which DFT may not use (12 atoms): 8 s on 4 vCPUs (Intel Xeon).", "The learned potential PET-OMat, screening and relaxations of candidate slabs, 4 runs (at most 128 atoms): from 75 s (1 face) to 4.4 min (14 faces) on 16 vCPUs, summing to 9.0 min.", "r²SCAN relaxation in a fixed cell (36 atoms, 12 k-points, cell with vacuum, 5 steps): 1.8 min on 4 vCPUs (Intel Xeon Platinum 8488C).", "r²SCAN relaxation in a fixed cell, 7 runs (cell with vacuum): from 36 s (24 atoms, 25 k-points, 7 steps) to 3.5 min (72 atoms, 15 k-points, 11 steps) on 16 vCPUs (Intel Xeon), summing to 8.3 min.", "r²SCAN single point, 7 runs: from 15 s (24 atoms, 12 k-points, cell with vacuum) to 59 s (36 atoms, 15 k-points, cell with vacuum) on 4 vCPUs (Intel Xeon), summing to 3.2 min.", "r²SCAN single point, 12 runs: from 10 s (12 atoms, 770 k-points) to 2.4 min (36 atoms, 110 k-points, cell with vacuum) on 16 vCPUs, summing to 7.7 min.", "r²SCAN single point with band energies, 4 runs (cell with vacuum): from 58 s (36 atoms, 36 k-points, bands at 38 k-points) to 2.7 min (72 atoms, 18 k-points, bands at 22 k-points) on 16 vCPUs (Intel Xeon), summing to 6.3 min.", "r²SCAN single point with band energies, 2 runs (12 atoms, bands at 1 k-point): 14 s (64 k-points) and 18 s (90 k-points) on 4 vCPUs (Intel Xeon).", "HSE06 single point with band energies (12 atoms, 64 k-points, bands at 4 k-points): 32 s on 16 vCPUs (Intel Xeon).", "HSE06 single point, 4 runs (cell with vacuum): from 42 s (24 atoms, 12 k-points) to 77 s (48 atoms, 6 k-points) on 16 vCPUs, summing to 4.2 min.", "Together these used 10 vCPU-hours.", "These runs were for 4 cuts of its faces together."]}}